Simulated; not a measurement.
{"formula": "Ti2Ni2Sn", "space_group": "P4/mbm", "property": "relaxed structure and formation energy", "method": {"name": "r²SCAN", "program": "dft", "known_error": "On alloys and other crystals with few anions or none in our tests, it missed measured formation enthalpies by 0.05 eV per atom and volumes by 1.5% on average. Its competing phases and elements may have used any of our builds. Put on one zero, their energies agreed within 0.13 meV per atom in nine of ten, but about one magnetic run in fifty ended in another state."}, "notes": ["A learned potential took the relaxation's first steps, and DFT finished it. No distortion of lower symmetry was looked for, except any that an order of spins or orbitals brings, so the crystal may be unstable against one.", "The values with spin–orbit coupling rest on a further run, with no atom moved. All the others leave it out.", "The hull is built from a list of measured and predicted phases of these elements, in the same method. Most of those were relaxed by a learned potential and then loosely by DFT, which in a few left the potential's cell as it was.", "In our tests the cohesive energies of 22 transition metals missed by 0.4 eV per atom on average, and a compound carries its elements' errors in proportion.", "The states at the Fermi level are averaged over about 0.1 eV.", "The formation energy is relative to ω-Ti (lower in r²SCAN than its usual form), ferromagnetic fcc Ni and grey Sn.", "r²SCAN puts grey tin, the reference for Sn, about 0.1 eV per atom too far below white tin, the metal (against the real difference in Mehl et al., arXiv:2010.07168). So a metal's formation energy can be about 0.1 eV too high for each Sn atom, as our fit to measured intermetallics also finds, with a wide scatter. That changes its energy above the hull only where elemental Sn is a competing phase."], "structure": {"cell": {"a": 6.84, "c": 3.149}, "sites": [["Ti", "4g", 0.1654, 0.6654, 0], ["Ni", "4h", 0.374, 0.874, 0.5], ["Sn", "2b", 0, 0, 0.5]], "relaxed_in": "r²SCAN", "before_relaxation": {"source": "a calculated one from the Alexandria database", "space_group": "P4/mbm", "cell": {"a": 6.889, "c": 3.183}, "sites": [["Ti", "4g", 0.1646, 0.6646, 0], ["Ni", "4h", 0.3739, 0.8739, 0.5], ["Sn", "2b", 0, 0, 0.5]]}}, "values": {"formation_energy_eV_per_atom": -0.465, "energy_above_hull_meV_per_atom": 43, "cohesive_energy_eV_per_atom": 4.85, "band_gap_eV": 0.0, "states_at_fermi_level_per_eV_per_atom": 0.55, "unenhanced_sommerfeld_coefficient_mJ_per_K2_per_mol_of_atoms": 1.29, "density_g_per_cm3": 7.48, "volume_Å3_per_atom": 14.73, "magnetic_order": "none", "formation_energy_with_spin_orbit_eV_per_atom": -0.465, "band_gap_with_spin_orbit_eV": 0.0, "states_at_fermi_level_with_spin_orbit_per_eV_per_atom": 0.55, "dimensions_of_bonding": 3, "is_polar": false, "nearest_neighbours_Å": {"Ni–Ni": 2.44, "Ti–Ni": 2.55, "Ni–Sn": 2.7}, "neighbours": {"Ti": "6 Ni (4 at 2.55 and 2 at 2.56 Å), 4 Sn at 3.00 Å and 3 Ti (2 at 3.15 and 1 at 3.20 Å)", "Ni": "1 Ni at 2.44 Å, 6 Ti (4 at 2.55 and 2 at 2.56 Å) and 2 Sn at 2.70 Å", "Sn": "4 Ni at 2.70 Å, 8 Ti at 3.00 Å and 2 Sn at 3.15 Å"}, "lowest_mixture_of_other_formulas": [{"formula": "TiNiSn", "space_group": "F-43m", "share_of_atoms": 0.6, "formation_energy_eV_per_atom": -0.581, "structure_is_from": "the Materials Project"}, {"formula": "TiNi", "space_group": "Cmcm", "share_of_atoms": 0.4, "formation_energy_eV_per_atom": -0.4, "structure_is_from": "the Materials Project"}], "energy_above_that_mixture_meV_per_atom": 43}, "notes_on_the_results": {"notes": ["Another structure of this formula, one built by analogy in space group P4_2/mnm, lies 30 meV per atom below the crystal. That structure has a formation energy of −0.496 eV per atom and 14.7 Å³ per atom, and is listed with 20 atoms in its primitive cell. On its own mesh of k-points, that structure's gap is zero in r²SCAN.", "The relaxed crystal is itself among the listed phases, one built by analogy.", "No lower state came from starting with parallel or opposed spins."]}, "run_times": {"relaxation_and_ground_state": ["The learned potential PET-OMat, first guess at the structure, which DFT may not use (10 atoms): 7 s on 4 vCPUs (AMD EPYC).", "r²SCAN single point, 11 runs: from 11 s (10 atoms, 275 k-points, light settings) to 38 s (10 atoms, 275 k-points, spin-polarised, light settings) on 4 vCPUs (Intel Xeon), summing to 4.1 min.", "r²SCAN single point (20 atoms, 108 k-points, spin-polarised, light settings): 10 s on 16 vCPUs (AMD EPYC).", "r²SCAN relaxation (10 atoms, 252 k-points, 5 steps): 31 s on 4 vCPUs (Intel Xeon).", "r²SCAN relaxation (10 atoms, 550 k-points, 4 steps): 12 s on 16 vCPUs (AMD EPYC).", "r²SCAN single point with band energies (10 atoms, 288 k-points, bands at 168 k-points): 6 s on 16 vCPUs (AMD EPYC).", "r²SCAN single point with density of states (10 atoms, 225 k-points, 1,800-point k-mesh for the density of states): 6 s on 16 vCPUs (AMD EPYC).", "r²SCAN+SOC single point with density of states (10 atoms, 225 k-points, 1,800-point k-mesh for the density of states): 22 s on 16 vCPUs (AMD EPYC).", "Together these used 34 vCPU-minutes."]}}